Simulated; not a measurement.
{"formula": "InSn2Se4", "space_group": "I-42d", "property": "lattice thermal conductivity", "of": {"temperature_K": 600}, "method": {"name": "the phonons' Boltzmann equation with three-phonon, four-phonon and isotope scattering but none by electrons, and wave-like tunnelling between branches, on forces from r²SCAN+rVV10", "program": "The DFT code, phono3py 4.13 and FourPhonon 1.3, with our own scripts for the force constants", "known_error": "In our tests near 300 K, some in PBEsol, crystals that were too anharmonic for this method or had imaginary modes came out at 0.3 to 4 times the measured value."}, "notes": ["The crystal is taken as perfectly ordered, and any mixing of its elements on one kind of site, as in a solid solution, would usually lower the conductivity, and greatly if their masses differ widely.", "The supercells' electrons are smeared by 0.2 eV, which weakens any anomaly that comes from the Fermi surface.", "Wavevectors q are in the reciprocal axes of the conventional cell.", "The values leave out spin–orbit coupling."], "caution": "Some of these results are doubtful; see the notes after them.", "values": {"conductivity_W_per_m_K": null}, "structure": {"cell": {"a": 9.883, "c": 8.018}, "sites": [["In", "4a", 0, 0, 0], ["Sn", "8d", 0.2725, 0.25, 0.125], ["Se", "16e", 0.0356, 0.2469, 0.8804]], "relaxed_in": "r²SCAN+rVV10", "starting_structure": "a calculated one from the Alexandria database"}, "ground_state": {"method": "r²SCAN+rVV10", "program": "dft", "energy_above_hull_meV_per_atom": 71, "magnetic_order": "none"}, "notes_on_the_results": {"notes": ["The conductivity isn't settled, since in displacements as large as thermal motion's at 600 K the cubic forces are 33.9% of the harmonic ones, and we trust force constants of the lattice at rest only up to 30%. The fitted force constants give no imaginary phonon.", "Its phonons' widths are on average 10.9% of their frequencies, where we trust this perturbation theory only up to 8%. The solution itself came to 0.43 W/(m K), as a mean over directions. That and the figures below may be far off, and count as no values. In our tests, crystals that were too anharmonic mostly came out at 0.4 to 0.9 times their measured conductivities, but CuI at 4 times. The force constants were fitted to the forces in 100 randomly displaced supercells, without the long-range forces of Born charges, which need a gap.", "By direction, the solution came to 0.46 W/(m K) in the plane of a and b, and 0.39 along c.", "In r²SCAN+rVV10 the crystal has no gap, or one of under 0.1 eV. Heat that electrons carry, which is most of a good metal's, is left out, and so is their scattering of phonons. In our test, InAs, InSb and black phosphorus, whose calculated gaps are under 0.1 eV, came within 13% of their measured conductivities. Cu, TiC and θ-TaN came within 15% of the lattice's part in published calculations that have that scattering, but W was 4 times as high. Al was about 2 to 3.5 times as high as published even without it. TiN, HfN, TaC and NbC, which were checked for their high values, were 4 to 9 times as high as published lattice parts.", "The heat capacity is 1.47 MJ/(m³ K). In displacements as large as classical thermal motion's, the cubic forces are 34% of the harmonic ones. The strongest bonds set that figure, which says little of a loosely held atom. Over all the modes, most of which carry little heat, the phonons' widths are on average 10.9% of their frequencies. Four-phonon collisions make 16% of the scattering of those that carry the heat.", "Half of the heat is carried by phonons below 23 cm⁻¹, and nine tenths below 75, in a spectrum that reaches 204 and whose widest gap runs from 174 to 194. Half is carried by free paths of over 7.6 nm, in modes that hold 0.54% of the heat capacity. Half is carried by phonons that are faster than 1.5 km/s, and half by those that live longer than 4.5 ps. These medians follow whichever modes still carry the heat, so more scattering can raise them.", "By frequency, in steps of 20 cm⁻¹ from zero, the shares of the heat are 37, 38, 11, 6, 3 and 2%, with 4% above 120. By branch, counted from the lowest at each wavevector, the first 6 carry 27, 28, 16, 4, 2 and 2%, and the other 36 together 21%.", "These are the 8 modes with the largest shares of the heat on this mesh of 686 wavevectors, each with its number of equivalent wavevectors, its frequency, speed and lifetime, and their joint share: branch 2 at q = (1/7, 0, 0), ×4, 10 cm⁻¹, 2.0 km/s, 28 ps, 5.1%; branch 1 at q = (1/7, 0, 1/7), ×8, 13 cm⁻¹, 1.8 km/s, 15 ps, 4.3%; branch 1 at q = (1/7, 0, 0), ×4, 7 cm⁻¹, 1.5 km/s, 35 ps, 3.7%; branch 3 at q = (1/7, 0, 1/7), ×8, 23 cm⁻¹, 2.7 km/s, 4.6 ps, 3.1%; branch 3 at q = (1/7, 0, 0), ×4, 17 cm⁻¹, 3.2 km/s, 6.2 ps, 3.0%; branch 2 at q = (1/7, 1/7, 1/7), ×8, 16 cm⁻¹, 1.7 km/s, 12 ps, 2.9%; branch 2 at q = (1/7, 0, 1/7), ×8, 14 cm⁻¹, 1.7 km/s, 10 ps, 2.8%; branch 3 at q = (0, 0, 1/7), ×2, 18 cm⁻¹, 2.9 km/s, 11 ps, 2.8%. The modes nearest Γ also stand for the longer waves that the mesh misses, so their shares, and those of the lowest frequencies, depend on the mesh. The four-phonon rates are sampled at random, so the lifetime and share of a mode that is scattered mostly that way can be far off.", "It would be 10% higher without four-phonon scattering, the same with one isotope of each element, and the same by relaxation times. Tunnelling between modes gives 50% of it, or 0.22 W/(m K), which is left out of the shares of the heat above. Our own correction for the longest sound waves, which phono3py's mesh samples poorly, gives 7% of the conductivity. In grains of 100 nm, whose walls scatter every phonon, it is 0.41 W/(m K), or 95% as much. That includes 0.22 W/(m K) of tunnelling, which was calculated again with the walls' scattering added to the modes' widths. Of the heat in those grains, tunnelling aside, half is carried below 27 cm⁻¹ and nine tenths below 82, and the lowest three branches carry 67%. With tunnelling, the conductivity within such a grain is 0.43 W/(m K) along a, 0.43 along b and 0.37 along c. Tunnelling isn't calculated again for the mean values without four-phonon scattering and with one isotope of each element, but is held at 0.22 W/(m K).", "By the fitted force constants, the lowest optical mode at Γ is 32 cm⁻¹, with 60% of its kinetic energy on In, 23% on Sn and 17% on Se; and the lowest mode of the waves that double the cell, at q = (1/2, 1/2, 0), is 30 cm⁻¹, moving the atoms mostly along c, with 47% of its kinetic energy on Sn, 36% on Se and 17% on In. Under 40 cm⁻¹ the fit can be off by tens of cm⁻¹, and can hide a weak instability. A mode can be low because its atoms are heavy, so these shares needn't show which atom is held most loosely.", "At 600 K its phonons are strongly damped. Heat then also shifts their frequencies, which is left out, and can change the value by a third or more.", "A separate calculation of its harmonic spectrum, by frozen waves, found no imaginary mode at its own wavevectors."]}, "run_times": {"this_property": ["Drawing of randomly displaced supercells: 1 s on 4 vCPUs (AMD EPYC).", "r²SCAN+rVV10 single point, 104 runs: from 18 s (56 atoms, 9 k-points) to 2.9 min (70 atoms, 3×3×3 k-mesh) on 16 vCPUs, summing to 1.8 h.", "phono3py and FourPhonon, phonon Boltzmann transport with three-phonon scattering and randomly sampled four-phonon processes, after a fit of force constants to given forces (14 atoms, 686 three-phonon q-points): 5.1 min on 16 vCPUs (AMD EPYC).", "Together these used 30 vCPU-hours."]}}